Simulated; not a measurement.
{"formula": "K2MnTe2", "space_group": "Ibam", "property": "lattice thermal conductivity", "of": {"temperature_K": 600}, "method": {"name": "the phonons' Boltzmann equation with three-phonon, four-phonon and isotope scattering but none by spins, and wave-like tunnelling between branches, on forces from r²SCAN+rVV10", "program": "The DFT code, phono3py 4.13 and FourPhonon 1.3, with our own scripts for the force constants", "known_error": "In our tests near 300 K, some in PBEsol, crystals that were too anharmonic for this method or had imaginary modes came out at 0.3 to 4 times the measured value."}, "notes": ["The forces are those of the antiferromagnetic state that was calculated, at 0 K. Heat that the spins carry is left out, and so is their scattering of phonons. That scattering would lower the lattice's part, above all where the spins are disordered. In our test at 300 K, MnF₂, MnO and MnTe, and NiO and Fe₂O₃ with a U, came out at 0.7 to 1.4 times their measured conductivities, but Cr₂O₃ at 3.4 times.", "Wavevectors q are in the reciprocal axes of the conventional cell. After ≡ comes the shortest equivalent one.", "The values leave out spin–orbit coupling.", "The remaining notes are on the crystal's structure and ground state.", "Without a U, the gap in r²SCAN+rVV10 of a compound with moments on an open d shell can be several times too narrow.", "With spin–orbit coupling a gap in r²SCAN+rVV10 is usually too narrow, so it needn't be nearer the real one than the gap without.", "r²SCAN+rVV10 can choose the wrong magnetic order, or give one to a crystal that really has none."], "caution": "Some of these results are doubtful; see the notes after them.", "structure": {"cell": {"a": 7.399, "b": 14.101, "c": 6.797}, "sites": [["K", "8j", 0.1757, 0.357, 0], ["Mn", "4a", 0, 0, 0.25], ["Te", "8j", 0.201, 0.1089, 0]], "relaxed_in": "r²SCAN+rVV10", "starting_structure": "a measured one from the Crystallography Open Database"}, "values": {"conductivity_W_per_m_K": null}, "ground_state": {"method": "r²SCAN+rVV10", "program": "dft", "energy_above_hull_meV_per_atom": 0, "magnetic_order": "antiferromagnetic"}, "notes_on_the_results": {"notes": ["The conductivity isn't settled, since in displacements as large as thermal motion's at 600 K the cubic forces are 36.8% of the harmonic ones, and we trust force constants of the lattice at rest only up to 30%. Its phonons' widths are on average 7.8% of their frequencies. The fitted force constants give no imaginary phonon.", "The solution itself came to 0.53 W/(m K), as a mean over directions. That and the figures below may be far off, and count as no values. In our tests, crystals that were too anharmonic mostly came out at 0.4 to 0.9 times their measured conductivities, but CuI at 4 times. The force constants were fitted to the forces in 128 randomly displaced supercells, with Born charges found by perturbation theory with PBEsol+U, on the crystal as relaxed in that, with a U of 3.9 eV on Mn.", "By direction, the solution came to 0.47 W/(m K) along a, 0.34 along b and 0.78 along c.", "The heat capacity is 1.16 MJ/(m³ K). In displacements as large as classical thermal motion's, the cubic forces are 37% of the harmonic ones. The strongest bonds set that figure, which says little of a loosely held atom. Over all the modes, most of which carry little heat, the phonons' widths are on average 7.8% of their frequencies, and would be 4.8% without four-phonon scattering. Four-phonon collisions make 22% of the scattering of those that carry the heat.", "Half of the heat is carried by phonons below 23 cm⁻¹, and nine tenths below 68, in a spectrum that reaches 207 and whose widest gap runs from 146 to 168. Half is carried by free paths of over 10 nm, in modes that hold 0.86% of the heat capacity. Half is carried by phonons that are faster than 1.4 km/s, and half by those that live longer than 5.6 ps. These medians follow whichever modes still carry the heat, so more scattering can raise them. Those figures are of the mean over directions. In the worst one, half of the heat is carried by modes that hold 0.20% of the heat capacity, and the carriers' velocities have a median component that way of 1.1 km/s, and their lifetimes a median of 7.0 ps. In the best, those are 0.75%, 1.3 km/s and 4.4 ps.", "By frequency, in steps of 20 cm⁻¹ from zero, the shares of the heat are 41, 37, 11, 5, 1 and 2%, with 3% above 120. By branch, counted from the lowest at each wavevector, the first 6 carry 29, 27, 24, 4, 1 and 2%, and the other 24 together 12%.", "These are the 8 modes with the largest shares of the heat on this mesh of 990 wavevectors, each with its number of equivalent wavevectors, its frequency, speed and lifetime, and their joint share: branch 2 at q = (1/9, 0, 0), ×2, 8 cm⁻¹, 1.7 km/s, 110 ps, 3.3%; branch 2 at q = (0, 0, 1/11), ×2, 8 cm⁻¹, 1.7 km/s, 100 ps, 2.9%; branch 3 at q = (1/9, 1/5, 1/11), ×8, 23 cm⁻¹, 2.6 km/s, 12 ps, 2.7%; branch 1 at q = (1/9, 1/5, 0), ×4, 10 cm⁻¹, 1.5 km/s, 59 ps, 2.4%; branch 1 at q = (0, 1/5, 1/11), ×4, 9 cm⁻¹, 1.5 km/s, 60 ps, 2.3%; branch 2 at q = (0, 1/5, 0), ×2, 6 cm⁻¹, 1.1 km/s, 160 ps, 2.1%; branch 1 at q = (0, 1/5, 0), ×2, 6 cm⁻¹, 1.1 km/s, 160 ps, 2.1%; branch 3 at q = (0, 1/5, 1/11), ×4, 18 cm⁻¹, 2.7 km/s, 15 ps, 1.9%. The modes nearest Γ also stand for the longer waves that the mesh misses, so their shares, and those of the lowest frequencies, depend on the mesh. The four-phonon rates are sampled at random, so the lifetime and share of a mode that is scattered mostly that way can be far off.", "It would be 26% higher without four-phonon scattering, the same with one isotope of each element, and the same by relaxation times. Tunnelling between modes gives 20% of it, or 0.10 W/(m K), which is left out of the shares of the heat above. Our own correction for the longest sound waves, which phono3py's mesh samples poorly, gives 11% of the conductivity. In grains of 100 nm, whose walls scatter every phonon, it is 0.44 W/(m K), or 83% as much. That includes 0.11 W/(m K) of tunnelling, which was calculated again with the walls' scattering added to the modes' widths. Of the heat in those grains, tunnelling aside, half is carried below 29 cm⁻¹ and nine tenths below 74, and the lowest three branches carry 76%. With tunnelling, the conductivity within such a grain is 0.37 W/(m K) along a, 0.28 along b and 0.67 along c. Tunnelling isn't calculated again for the mean values without four-phonon scattering and with one isotope of each element, but is held at 0.10 W/(m K).", "By the fitted force constants, the lowest optical mode at Γ is 45 cm⁻¹, with 97% of its kinetic energy on Te; and the lowest mode of the waves that double the cell, at the zone-boundary point q = (0, 0, 1) ≡ (0, 1, 0), is 18 cm⁻¹, moving the atoms mostly along c, with 67% of its kinetic energy on Te, 18% on K and 15% on Mn. Under 40 cm⁻¹ the fit can be off by tens of cm⁻¹, and can hide a weak instability. A mode can be low because its atoms are heavy, so these shares needn't show which atom is held most loosely.", "At 600 K its phonons are strongly damped. Heat then also shifts their frequencies, which is left out, and can change the value by a third or more.", "A separate calculation of its harmonic spectrum, by frozen waves, found no imaginary mode at its own wavevectors."]}, "run_times": {"this_property": ["Drawing of randomly displaced supercells: 1 s on 4 vCPUs (AMD EPYC).", "r²SCAN+rVV10 single point, 132 runs (spin-polarised): from 9 s (30 atoms, 6 k-points) to 49 s (50 atoms, 2×2×2 k-mesh) on 16 vCPUs (AMD EPYC), summing to 53 min.", "PBEsol+U single point (10 atoms, 32 k-points, spin-polarised): 12 s on 4 vCPUs (AMD EPYC).", "PBEsol+U relaxation (10 atoms, 32 k-points, spin-polarised, 6 steps): 34 s on 4 vCPUs (AMD EPYC).", "PBEsol+U relaxation (10 atoms, 135 k-points, spin-polarised, 2 steps): 14 s on 16 vCPUs (AMD EPYC).", "PBEsol+U single point with band energies (10 atoms, 135 k-points, bands at 61 k-points, spin-polarised): 21 s on 16 vCPUs (AMD EPYC).", "PBEsol+U single point with band energies (10 atoms, 135 k-points, bands at 24 k-points, spin-polarised): 49 s on 4 vCPUs (AMD EPYC).", "PBEsol+U DFPT permittivity and Born charges with their ground state (10 atoms, 48 k-points, further k-points of its own for the field's response, spin-polarised): 25 s on 16 vCPUs (AMD EPYC).", "phono3py and FourPhonon, phonon Boltzmann transport with three-phonon scattering and randomly sampled four-phonon processes, after a fit of force constants to given forces (10 atoms, 990 three-phonon q-points): 5.3 min on 16 vCPUs (AMD EPYC).", "Together these used 16 vCPU-hours."]}}